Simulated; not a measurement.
{"material": "amorphous Hf₅₂Si₃₂Sr₁₆ oxide", "family": "amorphous high-κ oxides", "design": {"base": "Hf", "second": "Si", "second_percent": 32, "third": "Sr", "third_percent": 16, "fourth": null, "fourth_percent": 0, "nitrogen": 0}, "nominal_atomic_percent": {"Hf": 18.31, "O": 64.79, "Si": 11.27, "Sr": 5.63}, "method": "One cell of this glass, which learned potentials quenched from the melt and DFT then relaxed. One cell's values scatter about the glass's. Springs kept the hot anions from pairing. So fast a quench leaves more disorder than a real glass has, and the composition may really crystallise or unmix. VASP then calculated the cells in r²SCAN+rVV10 at one k-point, without spin. A cell counts as relaxed if no force is over 0.15 eV/Å. A learned potential proposes how the ions follow a strain or a field, and directions in which it slides are pinned. That can leave one cell's modulus a fifth too high. The moduli are Voigt's averages, an upper bound. Neighbours are counted within 1.32 times the cation's usual distance to its three nearest anions, and their means are over the cations. The mean bond length averages each kind of bond's median. The formation energy is from the elements' crystals and molecules, whose runs had their own cutoff and k-meshes, with no correction. The electrons' responses are plain r²SCAN's. The spectrum is of independent electrons on a finer mesh, with the empty bands raised by HSE06's shift. Tauc's line is fitted where α is 30,000 to 200,000 per cm, and no gap is given where it ends well below the cells' lowest transitions. The index is at 633 nm, from ε∞ in a finite field, with that spectrum's dispersion.", "check_against_measurements": {"summary": "Against measurements on dense films and bulk glasses of oxides and oxynitrides, this method's mean error, and its root-mean-square error in a change, were: density 1% low and 5% (45 cases); Young's modulus 18% low and 21% (29 cases); index 1% high and 3% (34 cases); dielectric constant κ 3% low and 37% (76 cases); Tauc gap 13% low and 23% (31 cases, and 1 with no value). Over amorphous materials of all sorts, they were 1% high and 2% for 50 bond lengths, and 1% high and 13% for 53 coordination numbers. No formation energy or thermal conductivity was compared.", "properties": {"density": {"bar": "met", "least_change_taken_as_resolved": "12%"}, "Young's modulus": {"bar": "missed, with an error in a change of 21% (23% among films), against a bar of 11% and 64% for predicting no change", "least_change_taken_as_resolved": "26%"}, "refractive index": {"bar": "missed, with an error in a change of 4.1% among films, against a bar of 3.5% and 19% for predicting no change", "least_change_taken_as_resolved": "7%"}, "dielectric constant κ": {"bar": "missed, with an error in a change of 37% (45% among films), against a bar of 15% and 90% for predicting no change", "least_change_taken_as_resolved": "57%"}, "Tauc gap": {"bar": "missed, with an error in a change of 23%, against a bar of 9% and 39% for predicting no change", "least_change_taken_as_resolved": "26%"}, "mean bond length": {"bar": "missed, with an error in a change of 2.7% among films, against a bar of 2% and 22% for predicting no change", "least_change_taken_as_resolved": "4%"}, "mean coordination number": {"bar": "missed, with an error in a change of 13% (15% among films), against a bar of 10% and 69% for predicting no change", "least_change_taken_as_resolved": "17%"}}}, "atoms_in_the_cell": {"Hf": 18, "O": 64, "Si": 11, "Sr": 6}, "density_g_per_cm3": 5.733, "youngs_modulus_gpa": 77.873, "mean_coordination": 5.486, "mean_bond_length_angstrom": 2.085, "formation_energy_ev_per_atom": -3.394, "static_dielectric_constant": 9.664, "refractive_index": 1.772, "tauc_gap_ev": 5.748, "bulk_modulus_gpa": 57.052, "shear_modulus_gpa": 30.598, "electronic_dielectric_constant": 3.069, "hse06_gap_between_levels_at_gamma_ev": 5.239, "failures": [], "structure_from_the_learned_potential": {"cubic_cell_side_angstrom": 11.397, "positions_angstrom": {"Hf": [[6.085, 11.274, 0.092], [7.55, 5.075, 0.159], [11.106, 8.706, 5.175], [6.341, 9.622, 6.026], [7.499, 4.558, 3.661], [4.208, 11.339, 8.697], [2.241, 4.673, 0.481], [2.241, 3.567, 3.348], [2.819, 8.387, 7.053], [8.324, 1.891, 0.405], [9.753, 10.287, 11.012], [4.631, 9.732, 3.148], [10.584, 6.754, 11.186], [7.746, 3.809, 8.644], [10.186, 10.571, 7.613], [7.408, 0.39, 8.348], [5.608, 3.143, 1.962], [0.651, 9.15, 2.19]], "O": [[8.004, 10.556, 6.851], [5.49, 3.432, 8.816], [10.461, 8.471, 7.158], [4.822, 10.473, 1.375], [6.188, 5.411, 2.228], [10.393, 10.509, 5.609], [9.76, 3.771, 8.026], [10.407, 9.158, 3.266], [3.289, 3.758, 10.429], [2.713, 6.243, 6.773], [9.858, 6.981, 4.847], [4.528, 8.794, 6.05], [7.317, 2.183, 7.494], [2.449, 1.641, 3.221], [1.107, 3.514, 1.497], [6.14, 10.506, 4.262], [8.13, 6.911, 2.832], [6.837, 7.078, 0.467], [5.734, 3.725, 11.378], [4.569, 1.371, 10.339], [5.894, 10.45, 9.638], [8.481, 3.476, 10.609], [0.104, 10.273, 0.702], [3.263, 9.708, 8.495], [3.514, 10.911, 4.312], [1.628, 1.007, 5.532], [10.441, 6.817, 9.153], [9.627, 1.12, 8.048], [11.037, 9.493, 9.372], [7.257, 6.242, 4.963], [0.982, 7.427, 3.886], [5.133, 5.512, 6.163], [3.718, 3.652, 1.901], [6.703, 7.64, 7.159], [9.999, 1.01, 0.017], [10.031, 2.253, 5.741], [0.66, 11.326, 7.748], [0.886, 5.462, 10.731], [9.999, 1.687, 3.139], [2.827, 8.514, 2.546], [0.374, 3.561, 4.121], [6.367, 1.427, 1.427], [1.339, 7.611, 8.368], [5.568, 0.028, 7.241], [9.416, 5.552, 0.764], [9.325, 4.106, 4.08], [7.423, 5.598, 9.681], [8.725, 10.41, 9.248], [9.359, 8.347, 11.232], [3.004, 1.332, 7.746], [7.767, 3.56, 1.804], [6.119, 3.25, 3.991], [2.24, 5.734, 2.372], [7.268, 1.252, 10.252], [5.693, 8.035, 2.804], [0.338, 7.421, 1.216], [3.204, 4.178, 5.053], [1.114, 10.871, 3.279], [7.892, 8.794, 4.861], [7.959, 10.801, 0.658], [1.524, 9.109, 5.867], [3.587, 6.7, 4.347], [7.394, 4.946, 7.068], [0.57, 2.501, 7.484]], "Si": [[6.617, 7.025, 2.05], [6.584, 6.186, 6.512], [3.623, 5.662, 5.593], [2.164, 0.317, 4.165], [8.376, 7.376, 4.414], [10.295, 2.421, 7.341], [4.75, 3.043, 10.184], [11.233, 8.107, 8.557], [10.319, 2.804, 4.247], [2.452, 7.105, 3.271], [1.494, 1.137, 7.146]], "Sr": [[7.435, 8.069, 9.577], [0.834, 5.12, 8.306], [8.755, 10.959, 3.887], [5.176, 2.646, 6.432], [10.867, 5.742, 2.917], [0.426, 1.164, 1.543]]}}, "structure_relaxed_by_dft": {"cubic_cell_side_angstrom": 11.367, "positions_angstrom": {"Hf": [[6.08, 11.24, 0.106], [7.504, 5.063, 0.162], [11.077, 8.689, 5.142], [6.334, 9.617, 6.016], [7.466, 4.561, 3.654], [4.201, 11.307, 8.688], [2.234, 4.68, 0.487], [2.233, 3.567, 3.341], [2.814, 8.366, 7.043], [8.308, 1.904, 0.429], [9.738, 10.252, 10.996], [4.617, 9.73, 3.156], [10.56, 6.723, 11.154], [7.728, 3.808, 8.62], [10.143, 10.526, 7.588], [7.395, 0.398, 8.344], [5.578, 3.122, 1.969], [0.67, 9.118, 2.163]], "O": [[7.994, 10.514, 6.859], [5.477, 3.422, 8.787], [10.448, 8.432, 7.118], [4.764, 10.49, 1.383], [6.147, 5.397, 2.209], [10.352, 10.484, 5.58], [9.742, 3.764, 8.007], [10.378, 9.116, 3.221], [3.272, 3.762, 10.393], [2.716, 6.229, 6.767], [9.831, 6.962, 4.825], [4.521, 8.778, 6.022], [7.304, 2.187, 7.463], [2.428, 1.639, 3.212], [1.075, 3.541, 1.513], [6.136, 10.506, 4.245], [8.096, 6.885, 2.817], [6.795, 7.072, 0.456], [5.721, 3.702, 11.354], [4.542, 1.368, 10.324], [5.885, 10.424, 9.617], [8.458, 3.473, 10.581], [0.144, 10.238, 0.668], [3.25, 9.678, 8.496], [3.507, 10.904, 4.332], [1.586, 1.002, 5.518], [10.389, 6.78, 9.118], [9.591, 1.108, 8.032], [10.988, 9.444, 9.351], [7.222, 6.25, 4.943], [0.988, 7.406, 3.875], [5.138, 5.495, 6.178], [3.685, 3.607, 1.866], [6.697, 7.648, 7.14], [9.967, 0.986, 0.032], [10.006, 2.232, 5.718], [0.649, 11.279, 7.745], [0.863, 5.431, 10.693], [10.014, 1.693, 3.095], [2.829, 8.501, 2.535], [0.379, 3.576, 4.131], [6.378, 1.42, 1.429], [1.341, 7.584, 8.353], [5.557, 0.038, 7.223], [9.382, 5.536, 0.765], [9.29, 4.085, 4.061], [7.36, 5.587, 9.653], [8.702, 10.386, 9.244], [9.328, 8.316, 11.22], [2.997, 1.314, 7.722], [7.73, 3.564, 1.807], [6.087, 3.248, 3.995], [2.274, 5.716, 2.375], [7.248, 1.248, 10.241], [5.673, 8.031, 2.809], [0.364, 7.37, 1.211], [3.209, 4.169, 5.042], [1.105, 10.826, 3.269], [7.881, 8.792, 4.837], [7.938, 10.746, 0.679], [1.53, 9.088, 5.843], [3.601, 6.697, 4.348], [7.431, 4.96, 7.043], [0.566, 2.485, 7.474]], "Si": [[6.581, 7.014, 2.041], [6.587, 6.183, 6.501], [3.634, 5.648, 5.59], [2.141, 0.318, 4.159], [8.352, 7.368, 4.392], [10.263, 2.408, 7.319], [4.73, 3.038, 10.158], [11.198, 8.062, 8.526], [10.304, 2.798, 4.229], [2.465, 7.09, 3.268], [1.483, 1.121, 7.134]], "Sr": [[7.426, 8.062, 9.554], [0.831, 5.065, 8.29], [8.745, 10.93, 3.81], [5.148, 2.602, 6.406], [10.826, 5.723, 2.901], [0.489, 1.166, 1.468]]}}, "run_times": ["melt and quench on the learned potential PET-MAD-S 1.6 (with VASP's single points, to correct its pressure), 6 runs (97 to 99 atoms): 8,129 to 9,048 s each on 4 vCPUs (AMD EPYC).", "r²SCAN+rVV10 relaxation in VASP, 6 runs (97 to 99 atoms): 225 to 563 s each on 16 vCPUs (AMD EPYC, Intel Xeon).", "r²SCAN response to a field in VASP, 4 runs (97 to 99 atoms): 673 to 2,164 s each on 16 vCPUs (AMD EPYC, Intel Xeon).", "r²SCAN+rVV10 force constants in VASP, 4 runs (97 to 99 atoms): 729 to 1,320 s each on 16 vCPUs (AMD EPYC).", "r²SCAN+rVV10 elastic constants in VASP, 6 runs (97 to 99 atoms): 710 to 2,365 s each on 16 vCPUs (AMD EPYC, Intel Xeon).", "HSE06 levels in VASP, 4 runs (97 to 99 atoms): 121 to 251 s each on 16 vCPUs (AMD EPYC, Intel Xeon).", "r²SCAN optical spectrum in VASP, 4 runs (97 to 99 atoms): 687 to 1,044 s each on 16 vCPUs (AMD EPYC)."]}